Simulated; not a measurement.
{"formula": "ScGeTe3", "space_group": "P2_1/m", "property": "band gap", "method": {"name": "HSE06, without phonons or spin–orbit coupling, but for the values that name the coupling", "program": "dft", "known_error": "In our tests HSE06 closed several narrow gaps, of up to 0.3 eV, and an optical one of 0.75 eV. A zero can also be false where the real crystal has a lower symmetry."}, "notes": ["The calculation keeps the crystal's symmetry, so it could miss a gap that needs orbitals or charges to order, or atoms to pair."], "structure": {"cell": {"a": 6.945, "b": 4.152, "c": 10.236, "beta": 98.31}, "sites": [["Sc", "2e", 0.1151, 0.25, 0.1498], ["Ge", "2e", 0.2927, 0.25, 0.5372], ["Te", "2e", 0.5182, 0.25, 0.3152], ["Te", "2e", 0.7396, 0.25, 0.0017], ["Te", "2e", 0.9542, 0.25, 0.6562]], "relaxed_in": "r²SCAN+rVV10", "starting_structure": "a calculated one from the Alexandria database"}, "values": {"band_gap_eV": 0.0, "band_gap_with_spin_orbit_eV": 0.0}, "ground_state": {"method": "r²SCAN+rVV10", "program": "dft", "energy_above_hull_meV_per_atom": 100, "band_gap_eV": 0.0, "band_gap_with_spin_orbit_eV": 0.0, "magnetic_order": "none"}, "notes_on_the_results": {"notes": ["When HSE06 is made self-consistent with spin–orbit coupling, there is still no gap."]}, "run_times": {"this_property": ["HSE06 single point with band energies (10 atoms, 70 k-points, bands at 9 k-points): 37 s on 16 vCPUs (AMD EPYC).", "r²SCAN+SOC single point with band energies (10 atoms, 96 k-points, with a search for the band edges over many further k-points): 16 s on 16 vCPUs (AMD EPYC).", "HSE06+SOC single point with band energies (10 atoms, 70 k-points, bands at 3 k-points): 3.0 min on 32 vCPUs (AMD EPYC).", "r²SCAN single point (10 atoms, 36 k-points): 13 s on 4 vCPUs (AMD EPYC).", "r²SCAN single point (10 atoms, 294 k-points): 12 s on 16 vCPUs (AMD EPYC).", "r²SCAN single point with band energies (10 atoms, 168 k-points, bands at 226 k-points): 19 s on 16 vCPUs (AMD EPYC).", "Together these used 2.0 vCPU-hours."]}}